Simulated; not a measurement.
{"material": "Ca(001) on Ti-ended Ti₂AlC(0001) (211 MAX structure)", "family": "metal films on conducting carbides and nitrides", "design": {"metal": "Ca(001)", "substrate": "Ti2AlC(0001):Ti"}, "interface": "Ca(001) on Ti-ended Ti₂AlC(0001) (211 MAX structure)", "metal_structure": "fcc", "model": "A clean film on a clean face, at 0 K. It is strained to a common cell with at least six of its atoms to a layer, and never to a smaller one or a multiple of that, even where the two lattices match, so it usually meets the face at many different sites. The work of adhesion is the work to part them, or twice the metal's surface energy if that is less. The contact angle follows from it by the Young–Dupré equation.", "method": "r²SCAN+rVV10 with PAW at 450 eV, in the DFT code. The learned potential PET-MAD searched for the face's reconstruction and the film's placing, and DFT relaxed the lowest that it found, with the ceramic's lower half held and the film's outer layers rigid. There is no dipole correction. Each material's crystal and surface energy, and an insulator's band edges, were calculated once beforehand, and aren't among this design's timed runs.", "check_against_measurements": {"summary": "The work of adhesion was compared with published wetting, mostly read at second hand (Samsonov 1980, Xiao 1996, Nicholas 1998, Frage 2002, and others). Nearly all is of liquid drops, whose works were divided by 0.78, the median ratio of the liquids' measured tensions to the calculated surface energies. Only six pairs on these crystals were scored, too few for a verdict. Changes between Ag, Cu, Co and Ni on TiN were 0.89 J/m² off, against 1.68 for predicting none. The one change of substrate was 2.7 J/m² off, against a single doubtful angle for Co on ZrN, so the least change is supported only for a change of metal. On TiN and TiC, Ag, Cu, Co and Sn came out 0.5 to 1.2 J/m² too high. Pairs that reacted in the laboratory or were disputed were left out, though some are allowed here, such as Co on TiC. The angle was not scored, and the height is unchecked. Those six are all on the rock salt structure. Two that were found later, Cu on Mo₂C and Ag on Ti₂SnC, were missed by 0.1 and 0.2 J/m². The second was calculated to wet fully, so its value is just twice silver's surface energy. The other structures are unchecked, as are films of Sb, Bi and compounds.", "properties": {"work of adhesion": {"bar": "missed, with an error in a change of 1.30 J/m² where at most 0.45 was allowed, on 4 independent changes where 8 were needed", "least_change_taken_as_resolved": "1.5 J/m²"}}}, "warnings": ["This face's ending names its highest atoms, or an ionic crystal's highest cation, which needn't make up its whole outer plane."], "work_of_adhesion_J_per_m2": 1.1, "work_to_part_J_per_m2": 1.98, "work_to_part_before_sides_relax_J_per_m2": 2.02, "work_to_part_by_PET_MAD_J_per_m2": 1.88, "given_back_as_sides_relax_J_per_m2": {"film": 0.03, "ceramic": 0.0}, "contact_angle_degrees": 0, "metal_surface_energy_J_per_m2": 0.55, "ceramic_surface_energy_mean_of_both_faces_J_per_m2": 2.33, "first_layer_above_highest_ceramic_atom_angstrom": 2.9, "first_layer_to_nearest_ceramic_atom": {"Ca–Al": {"least_angstrom": 7.57, "mean_angstrom": 7.6, "film_atoms": 7, "film_atoms_near_the_least": 7, "near_means_within_angstrom": 0.35}, "Ca–Ti": {"least_angstrom": 3.17, "mean_angstrom": 3.23, "film_atoms": 7, "film_atoms_near_the_least": 7, "near_means_within_angstrom": 0.35}, "Ca–C": {"least_angstrom": 4.08, "mean_angstrom": 4.16, "film_atoms": 7, "film_atoms_near_the_least": 7, "near_means_within_angstrom": 0.35}}, "in_the_top_angstrom_of_a_cell_of_the_bare_face": "1 Ti", "area_angstrom2": 104.7, "film_principal_strains": [0.0207, -0.048], "angle_as_laid_between_film_shortest_in_plane_bond_and_face_shortest_repeat_degrees": 17.0, "k_mesh": [5, 2, 1], "crystals": ["Ti₂AlC is indexed in P63/mmc, with a = 3.049 Å, c = 13.687 Å, as DFT relaxed it. It started from the Materials Project's entry mp-12990, which PET-MAD relaxed first."], "structure_relaxed_by_PET_MAD": {"cell_angstrom": [[-4.574, 2.641, 0.0], [-7.624, -18.486, 0.0], [0.0, 0.0, 33.945]], "elements": ["Al", "Al", "Al", "Al", "Al", "Al", "Al", "Al", "Al", "Al", "Al", "Al", "Al", "Ti", "Ti", "Ti", "Ti", "Ti", "Ti", "Ti", "Ti", "Ti", "Ti", "Ti", "Ti", "Ti", "C", "C", "C", "C", "C", "C", "C", "C", "C", "C", "C", "C", "C", "Ti", "Ti", "Ti", "Ti", "Ti", "Ti", "Ti", "Ti", "Ti", "Ti", "Ti", "Ti", "Ti", "Al", "Al", "Al", "Al", "Al", "Al", "Al", "Al", "Al", "Al", "Al", "Al", "Al", "Ti", "Ti", "Ti", "Ti", "Ti", "Ti", "Ti", "Ti", "Ti", "Ti", "Ti", "Ti", "Ti", "C", "C", "C", "C", "C", "C", "C", "C", "C", "C", "C", "C", "C", "Ti", "Ti", "Ti", "Ti", "Ti", "Ti", "Ti", "Ti", "Ti", "Ti", "Ti", "Ti", "Ti", "Ca", "Ca", "Ca", "Ca", "Ca", "Ca", "Ca", "Ca", "Ca", "Ca", "Ca", "Ca", "Ca", "Ca", "Ca", "Ca", "Ca", "Ca", "Ca", "Ca", "Ca", "Ca", "Ca", "Ca", "Ca", "Ca", "Ca", "Ca"], "positions_angstrom": [[-7.624, -16.726, 5.5], [-6.099, -14.085, 5.5], [-9.149, -14.085, 5.5], [-9.149, -8.803, 5.5], [-7.624, -11.444, 5.5], [-7.624, -6.162, 5.5], [-6.099, -8.803, 5.5], [-6.099, -3.521, 5.5], [-4.574, -6.162, 5.5], [-4.574, -0.88, 5.5], [-3.05, -3.521, 5.5], [-3.05, 1.76, 5.5], [-1.525, -0.88, 5.5], [-10.674, -14.965, 7.73], [-9.149, -12.324, 7.73], [-7.624, -14.965, 7.73], [-7.624, -9.683, 7.73], [-6.099, -12.324, 7.73], [-6.099, -7.042, 7.73], [-4.575, -9.683, 7.73], [-4.575, -4.402, 7.73], [-3.05, -7.042, 7.73], [-3.05, -1.761, 7.73], [-6.099, -1.761, 7.73], [-1.525, 0.88, 7.73], [-4.575, 0.88, 7.73], [-9.149, -15.845, 8.892], [-7.624, -13.205, 8.892], [-10.673, -13.205, 8.892], [-6.099, -10.564, 8.892], [-9.149, -10.564, 8.892], [-4.574, -7.923, 8.892], [-7.624, -7.923, 8.892], [-3.05, -5.282, 8.892], [-6.099, -5.282, 8.892], [-1.525, -2.641, 8.892], [-4.574, -2.641, 8.892], [-0.0, -0.0, 8.892], [-3.05, -0.0, 8.892], [-7.624, -16.726, 10.03], [-6.099, -14.085, 10.03], [-9.148, -14.085, 10.03], [-9.148, -8.803, 10.03], [-7.624, -11.444, 10.03], [-7.624, -6.162, 10.03], [-6.099, -8.803, 10.03], [-6.099, -3.521, 10.03], [-4.574, -6.162, 10.03], [-4.574, -0.88, 10.03], [-3.049, -3.521, 10.03], [-3.049, 1.76, 10.03], [-1.525, -0.88, 10.03], [-10.674, -14.957, 12.31], [-9.151, -12.324, 12.312], [-7.623, -14.962, 12.311], [-7.627, -9.681, 12.309], [-6.105, -12.326, 12.311], [-6.1, -7.043, 12.305], [-4.578, -9.681, 12.307], [-4.579, -4.399, 12.302], [-3.057, -7.042, 12.304], [-3.05, -1.759, 12.303], [-6.104, -1.755, 12.303], [-1.527, 0.885, 12.306], [-4.579, 0.884, 12.304], [-7.628, -16.724, 14.584], [-6.096, -14.093, 14.593], [-9.14, -14.089, 14.592], [-9.157, -8.8, 14.578], [-7.631, -11.445, 14.585], [-7.62, -6.168, 14.576], [-6.1, -8.803, 14.581], [-6.111, -3.517, 14.565], [-4.58, -6.161, 14.574], [-4.571, -0.886, 14.57], [-3.055, -3.522, 14.572], [-10.684, -16.723, 14.572], [-1.53, -0.882, 14.574], [-9.156, -15.842, 15.728], [-7.614, -13.212, 15.742], [-10.662, -13.219, 15.741], [-6.104, -10.555, 15.727], [-9.16, -10.565, 15.731], [-4.56, -7.929, 15.723], [-7.623, -7.922, 15.73], [-3.06, -5.277, 15.717], [-6.111, -5.281, 15.715], [-1.515, -2.653, 15.716], [-4.582, -2.637, 15.715], [-0.013, -0.004, 15.723], [-3.059, -0.005, 15.719], [-10.697, -14.978, 16.887], [-9.131, -12.342, 16.913], [-7.596, -14.982, 16.909], [-7.656, -9.674, 16.873], [-6.111, -12.299, 16.885], [-6.072, -7.057, 16.891], [-4.563, -9.677, 16.896], [-4.612, -4.383, 16.859], [-3.053, -7.027, 16.882], [-3.026, -1.782, 16.883], [-6.108, -1.762, 16.884], [-1.561, 0.895, 16.864], [-4.582, 0.87, 16.886], [-9.156, -14.627, 19.783], [-10.059, -10.93, 19.804], [-11.999, -19.563, 19.741], [-12.78, -15.809, 19.778], [-14.878, -24.528, 19.755], [-15.641, -20.769, 19.768], [-18.527, -25.678, 19.787], [-11.45, -13.353, 22.817], [-7.751, -12.222, 22.821], [-14.277, -18.259, 22.793], [-10.565, -17.128, 22.801], [-17.117, -23.171, 22.8], [-13.4, -22.041, 22.792], [-16.244, -26.943, 22.808], [-9.166, -14.673, 25.671], [-10.037, -10.9, 25.671], [-11.998, -19.577, 25.671], [-12.869, -15.804, 25.671], [-14.829, -24.482, 25.671], [-15.7, -20.709, 25.671], [-18.532, -25.613, 25.671], [-11.453, -13.352, 28.445], [-7.75, -12.22, 28.445], [-14.285, -18.257, 28.445], [-10.582, -17.125, 28.445], [-17.116, -23.161, 28.445], [-13.413, -22.029, 28.445], [-16.245, -26.934, 28.445]]}, "structure_relaxed_by_DFT": {"cell_angstrom": [[-4.574, 2.641, 0.0], [-7.624, -18.486, 0.0], [0.0, 0.0, 33.945]], "elements": ["Al", "Al", "Al", "Al", "Al", "Al", "Al", "Al", "Al", "Al", "Al", "Al", "Al", "Ti", "Ti", "Ti", "Ti", "Ti", "Ti", "Ti", "Ti", "Ti", "Ti", "Ti", "Ti", "Ti", "C", "C", "C", "C", "C", "C", "C", "C", "C", "C", "C", "C", "C", "Ti", "Ti", "Ti", "Ti", "Ti", "Ti", "Ti", "Ti", "Ti", "Ti", "Ti", "Ti", "Ti", "Al", "Al", "Al", "Al", "Al", "Al", "Al", "Al", "Al", "Al", "Al", "Al", "Al", "Ti", "Ti", "Ti", "Ti", "Ti", "Ti", "Ti", "Ti", "Ti", "Ti", "Ti", "Ti", "Ti", "C", "C", "C", "C", "C", "C", "C", "C", "C", "C", "C", "C", "C", "Ti", "Ti", "Ti", "Ti", "Ti", "Ti", "Ti", "Ti", "Ti", "Ti", "Ti", "Ti", "Ti", "Ca", "Ca", "Ca", "Ca", "Ca", "Ca", "Ca", "Ca", "Ca", "Ca", "Ca", "Ca", "Ca", "Ca", "Ca", "Ca", "Ca", "Ca", "Ca", "Ca", "Ca", "Ca", "Ca", "Ca", "Ca", "Ca", "Ca", "Ca"], "positions_angstrom": [[-7.624, -16.726, 5.5], [-6.099, -14.085, 5.5], [-9.149, -14.085, 5.5], [-9.149, -8.803, 5.5], [-7.624, -11.444, 5.5], [-7.624, -6.162, 5.5], [-6.099, -8.803, 5.5], [-6.099, -3.521, 5.5], [-4.574, -6.162, 5.5], [-4.574, -0.88, 5.5], [-3.05, -3.521, 5.5], [-3.05, 1.76, 5.5], [-1.525, -0.88, 5.5], [-10.674, -14.965, 7.73], [-9.149, -12.324, 7.73], [-7.624, -14.965, 7.73], [-7.624, -9.683, 7.73], [-6.099, -12.324, 7.73], [-6.099, -7.042, 7.73], [-4.575, -9.683, 7.73], [-4.575, -4.402, 7.73], [-3.05, -7.042, 7.73], [-3.05, -1.761, 7.73], [-6.099, -1.761, 7.73], [-1.525, 0.88, 7.73], [-4.575, 0.88, 7.73], [-9.149, -15.845, 8.892], [-7.624, -13.205, 8.892], [-10.673, -13.205, 8.892], [-6.099, -10.564, 8.892], [-9.149, -10.564, 8.892], [-4.574, -7.923, 8.892], [-7.624, -7.923, 8.892], [-3.05, -5.282, 8.892], [-6.099, -5.282, 8.892], [-1.525, -2.641, 8.892], [-4.574, -2.641, 8.892], [-0.0, -0.0, 8.892], [-3.05, -0.0, 8.892], [-7.624, -16.726, 10.03], [-6.099, -14.085, 10.03], [-9.148, -14.085, 10.03], [-9.148, -8.803, 10.03], [-7.624, -11.444, 10.03], [-7.624, -6.162, 10.03], [-6.099, -8.803, 10.03], [-6.099, -3.521, 10.03], [-4.574, -6.162, 10.03], [-4.574, -0.88, 10.03], [-3.049, -3.521, 10.03], [-3.049, 1.76, 10.03], [-1.525, -0.88, 10.03], [-10.676, -14.962, 12.312], [-9.154, -12.323, 12.311], [-7.628, -14.962, 12.311], [-7.627, -9.679, 12.314], [-6.104, -12.323, 12.312], [-6.104, -7.041, 12.313], [-4.576, -9.681, 12.314], [-4.578, -4.4, 12.314], [-3.054, -7.044, 12.314], [-3.054, -1.758, 12.313], [-6.1, -1.758, 12.314], [-1.529, 0.881, 12.313], [-4.578, 0.879, 12.313], [-7.632, -16.723, 14.582], [-6.104, -14.082, 14.578], [-9.153, -14.085, 14.578], [-9.16, -8.799, 14.586], [-7.634, -11.438, 14.583], [-7.627, -6.163, 14.584], [-6.103, -8.803, 14.584], [-6.11, -3.517, 14.586], [-4.581, -6.161, 14.584], [-4.576, -0.88, 14.583], [-3.053, -3.52, 14.583], [-10.684, -16.721, 14.586], [-1.529, -0.879, 14.583], [-9.155, -15.837, 15.748], [-7.632, -13.205, 15.746], [-10.676, -13.202, 15.748], [-6.11, -10.557, 15.752], [-9.163, -10.564, 15.75], [-4.577, -7.925, 15.755], [-7.627, -7.922, 15.752], [-3.06, -5.277, 15.751], [-6.109, -5.285, 15.752], [-1.526, -2.642, 15.753], [-4.578, -2.636, 15.751], [-0.012, 0.004, 15.75], [-3.056, -0.001, 15.752], [-10.689, -14.958, 16.873], [-9.152, -12.337, 16.875], [-7.614, -14.965, 16.877], [-7.649, -9.678, 16.868], [-6.122, -12.314, 16.866], [-6.094, -7.056, 16.883], [-4.568, -9.682, 16.883], [-4.597, -4.392, 16.856], [-3.061, -7.038, 16.878], [-3.039, -1.767, 16.88], [-6.103, -1.757, 16.881], [-1.546, 0.896, 16.86], [-4.58, 0.877, 16.882], [-9.116, -14.683, 19.778], [-9.98, -10.92, 19.778], [-11.962, -19.594, 19.78], [-12.827, -15.812, 19.787], [-14.796, -24.506, 19.787], [-15.678, -20.725, 19.784], [-18.494, -25.632, 19.782], [-11.428, -13.362, 22.772], [-7.726, -12.234, 22.773], [-14.264, -18.269, 22.773], [-10.562, -17.134, 22.771], [-17.097, -23.176, 22.776], [-13.399, -22.041, 22.77], [-16.225, -26.947, 22.775], [-9.156, -14.683, 25.629], [-10.027, -10.91, 25.629], [-11.987, -19.587, 25.629], [-12.859, -15.814, 25.629], [-14.819, -24.492, 25.629], [-15.69, -20.719, 25.629], [-18.522, -25.623, 25.629], [-11.443, -13.362, 28.403], [-7.74, -12.23, 28.403], [-14.274, -18.267, 28.403], [-10.572, -17.135, 28.403], [-17.106, -23.171, 28.403], [-13.403, -22.039, 28.403], [-16.235, -26.944, 28.403]]}, "work_of_adhesion_is_capped": "The calculated work to part is larger than the metal's own work of cohesion, so the work of adhesion is the latter. The work to part is the interface's, and a margin of under about 0.1 J/m² doesn't settle which would break first.", "run_times": ["search of a film's placings with PET-MAD (132 atoms): 41 s on 16 vCPUs (Intel Xeon).", "r²SCAN+rVV10 relaxation of a slab, 5 runs (28 to 132 atoms): 33 to 480 s each on 16 vCPUs (AMD EPYC, Intel Xeon)."]}